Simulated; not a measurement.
{"film": "amorphous In–Ga–Zn oxide (In:Ga:Zn = 5:1:6)", "defect": "one added H", "method": "Plane-wave PAW DFT in VASP 6.6.1, with the potentials In_d, Ga_d_GW, Zn, O and H, at 450 eV, in a periodic amorphous cell of about 72 metal atoms, made self-consistent at the one k-point (¼, ¼, ¼). Each run begins with a rough one in PBEsol, which in a charged cell gives a BRMIX warning, as it starts from neutral atoms. Every run is a single point at a structure that r²SCAN relaxed in our DFT code, in a cell that a learned potential had quenched. A defect's structure is a minimum from a search about one site. It needn't be the lowest there, nor its charge the stable one. The cell has one defect for about 100 O, and a uniform background cancels any charge. Its O are matched to the perfect film's by the least movement, which also names any vacant site, and a distance from the defect is from the nearest of that site and its H. r²SCAN and LAK are meta-GGAs, and HSE06 is a screened hybrid. A quadrupole coupling, as NMR sees it, is C_Q = eQV_zz/h, where V_zz is the largest principal value in size of the electric field gradient at the nucleus, with the atoms at rest and no spin. η is that tensor's asymmetry, from 0 to 1, and near 1 the sign of C_Q means little. Q is 2.85783 for ²H, −25.58 for ¹⁷O, 772 for ¹¹⁵In, 107 for ⁷¹Ga and 122 for ⁶⁷Zn, in mb (Pyykkö, Mol. Phys. 116, 1328, 2018), the last good to 8%. The cores are frozen, so their polarisation is left out. The atoms described are any H, any hydroxyl's O, the nearest metal to any H on metal and, where electrons are trapped, the nearby metal or pair of metals whose spheres gain most s electrons in r²SCAN. Beside an H, those must also match the metals that hold the electrons in our DFT code. If that leaves no O or no metal, the most changed one is added, which is that within 4 Å whose 1s level the defect moves most, up or down. In, Ga and Zn count as bonded to O within 2.65, 2.35 and 2.5 Å, and to H within 2.45, 2.2 and 2.25, and H to O within 1.3.", "film's_making": "The film is modelled by 7 cubic, periodic and stoichiometric cells of 162 atoms, with no surface and no hydrogen of their own. A learned potential cooled each from a melt, at 10 K/ps from 1,900 to 700 K, at no pressure. 1 more of this film's cells was dropped for beginning to crystallise. r²SCAN relaxed the cells to zero pressure, though a cube keeps a shear stress of about 1 GPa, and aged them: it put a vacancy (neutral, and +2) or a proton at each O, or a hydride beside each metal atom, relaxed, undid that and relaxed again, and kept any form that was over 0.04 eV lower with no O–O or metal–metal bond. A wider search can still find lower ones. A sputtered or ALD film isn't made so, and its structure may differ.", "known_errors": "Against PySCF's r²SCAN with all electrons in 11 small molecules, the gradients at In, Ga and Zn were on average 10 to 12% too small with the usual potentials, and 2 to 4% with semicore ones, which free the next s and p shells. With either they were about 4% too small at O, and 3% too large at H. In four cells of amorphous InGaZnO₄, semicore potentials raised In's by 10%, Ga's by 9% and Zn's by 4%. No value here is corrected for that. In five defects' cells with the usual potentials, a cutoff of 600 eV or four k-points moved an element's in r²SCAN by under 1% on average. No larger cell was tried, and no second code has repeated a film.", "lab_check": "Against seven measured couplings of Zn, Ga and O in crystalline oxides and hydroxides, r²SCAN's median miss was 20%, which misses our bar of 15%, LAK's 20% and HSE06's 18%. r²SCAN's were 20 to 26% too small at three Ga, 43% at the one Zn, and up to 17% too large at three O. With semicore potentials, which we tried afterwards, its median miss was 18%. We found none at In or H, or in a film.", "series": "Quadrupole couplings: added H atoms in amorphous In–Ga–Zn oxide (In:Ga:Zn = 5:1:6)", "cell": {"name": "cell 4, site 100", "atoms_with_no_defect": "In30 Ga6 Zn36 O90", "side_Å": 12.75, "film's_density_g/cm³": 6.14}, "charge": "−1", "hydrogen_is": "a hydroxyl", "atoms_within_4_Å_of_the_defect_or_described_below,_by_their_numbers_in_this_cell,_xyz_in_Å": "H 162: 0.00 0.00 0.00; O 150: 0.86 -0.01 0.45; O 100: -1.09 1.90 -0.33; Zn 63: 0.13 -0.27 2.34; Zn 40: -1.10 0.88 -2.09; In 28: 0.81 2.35 0.58; In 7: 1.67 -1.40 -1.34; O 132: -1.61 -1.30 -1.60; O 130: 0.65 0.08 -2.62; O 94: -1.73 -1.05 1.80; O 155: 0.61 -2.77 -0.07; O 88: 0.02 1.62 2.68; In 13: -2.87 -1.29 0.05; O 76: 1.90 2.23 -1.21; Ga 33: -2.57 1.92 0.78; Zn 54: 3.21 1.25 -0.36; In 23: -0.67 -2.99 1.71; Zn 61: -0.92 -3.15 -1.34; O 149: 3.56 -0.61 -0.75; O 90: -3.71 0.74 -0.04; O 143: 0.51 -1.93 3.22; Zn 46: 1.29 1.98 -3.12; In 9: 2.01 2.59 3.16", "about_this_form": ["A wider search in r²SCAN has since found a lower form at this site and charge.", "In r²SCAN this form's highest filled level lies over the conduction edge or within 0.3 eV of it, so in a larger cell the band may take its electrons.", "Its H is bonded as at charge +1, and metals nearby trap the two further electrons. Except in Ga-rich films with no In, such forms nearly always lie over their site's form at +1 in HSE06, even with the Fermi level at the conduction edge.", "The film doesn't go back once this defect is undone, so its changes include a lasting rearrangement."], "nuclei": [{"nucleus": "²H of atom 162", "is": "a hydroxyl's H", "neighbours_(and_how_many_O_each_metal_has)": "nearest O at 0.970 and 2.22 Å; its O has Zn at 2.05 Å (4 O), In at 2.37 Å (5 O), In at 2.41 Å (6 O)", "C_Q_MHz": {"r²SCAN": 0.291, "LAK": 0.291, "HSE06": 0.293}, "η": {"r²SCAN": 0.04, "LAK": 0.04, "HSE06": 0.04}}, {"nucleus": "¹⁷O of atom 150", "is": "a hydroxyl's O", "neighbours_(and_how_many_O_each_metal_has)": "Zn at 2.05 Å (4 O), In at 2.37 Å (5 O), In at 2.41 Å (6 O); H at 0.970 Å", "from_the_defect_Å": 0.97, "in_the_perfect_film": "Zn at 1.99 Å (4 O), Zn at 2.10 Å (5 O), In at 2.10 Å (5 O), In at 2.19 Å (5 O)", "moved_from_there_Å": 0.39, "in_the_perfect_film_in_r²SCAN": {"C_Q_MHz": 2.95, "η": 0.16}, "C_Q_MHz": {"r²SCAN": -6.31, "LAK": -6.75, "HSE06": -6.27}, "η": {"r²SCAN": 0.42, "LAK": 0.38, "HSE06": 0.43}}, {"nucleus": "¹¹⁵In of atom 9", "is": "a metal with a share of the trapped electrons", "neighbours": "O at 2.10, 2.21, 2.26 and 2.60 Å; nearest metal In at 2.86 Å", "from_the_defect_Å": 4.55, "in_the_perfect_film": "O at 2.04, 2.04, 2.16, 2.30, 2.40 and 2.57 Å; nearest metal Ga at 2.96 Å", "moved_from_there_Å": 0.27, "s_electrons_gained_in_r²SCAN": 0.17, "in_the_perfect_film_in_r²SCAN": {"C_Q_MHz": -367, "η": 0.44}, "C_Q_MHz": {"r²SCAN": -324, "LAK": -337, "HSE06": -347}, "η": {"r²SCAN": 0.15, "LAK": 0.15, "HSE06": 0.16}}], "other_atoms_within_4_Å": {"columns": "the atom (and its neighbours), its distance from the defect in Å, C_Q in MHz in the perfect film in r²SCAN, the same here in r²SCAN, LAK and HSE06, and η here in r²SCAN", "rows": ["O 100 (In2GaZn) 2.22 3.06 2.81 2.67 2.88 0.76", "Zn 63 (4 O) 2.36 -20.1 -27.6 -27.9 -28.8 0.50", "Zn 40 (5 O) 2.52 -15.4 -14.1 -14.4 -14.4 0.41", "In 28 (5 O) 2.55 382 -91 -104 -104 0.57", "In 7 (6 O, was 5 O) 2.56 93 104 105 110 0.81", "O 132 (InZn3) 2.62 -1.30 -1.48 -1.45 -1.56 0.69", "O 130 (InZn3) 2.70 -1.62 -1.85 -1.77 -2.03 0.08", "O 94 (In3Zn) 2.72 2.31 2.45 2.34 2.52 0.85", "O 155 (In2Zn2) 2.83 -3.41 -3.68 -3.48 -3.94 0.65", "O 88 (In2GaZn) 3.13 -2.66 2.33 2.22 2.34 0.86", "In 13 (5 O) 3.15 136 -130 -130 -138 0.93", "O 76 (InZn2, was In2Zn2) 3.17 3.31 5.42 5.13 5.54 0.65", "Ga 33 (4 O) 3.30 25.6 24.8 24.8 25.5 0.25", "Zn 54 (3 O, was 5 O) 3.47 21.5 51.0 51.6 51.5 0.46", "In 23 (6 O) 3.51 137 163 162 172 0.52", "Zn 61 (4 O) 3.55 -20.9 -20.6 -20.9 -21.5 0.46", "O 149 (InZn3) 3.68 2.90 2.58 2.49 2.69 0.27", "O 90 (In2GaZn) 3.78 4.04 3.79 3.58 3.98 0.30", "O 143 (InZn3) 3.79 -1.83 -1.79 -1.69 -1.86 0.89", "Zn 46 (5 O, was 4 O) 3.92 -19.7 18.1 18.7 18.4 0.35"]}, "run_times": ["r²SCAN ground state, with core levels and field gradients, in VASP, 2 runs (162 to 163 atoms): 558 to 704 s each on 16 vCPUs (AMD EPYC, Intel Xeon).", "LAK ground state, with core levels and field gradients, in VASP (163 atoms): 646 s on 16 vCPUs (AMD EPYC).", "HSE06 ground state, with core levels and field gradients, in VASP (163 atoms): 2,965 s on 16 vCPUs (AMD EPYC)."]}